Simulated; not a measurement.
{"formula": "Sr2Rh3Si", "space_group": "R-3m", "property": "Bader charges", "method": {"name": "r²SCAN, with Bader's analysis of the density", "program": "our DFT code", "known_error": "In our tests on over 100 crystals, our DFT code's and VASP's mean charges of an element differed by 0.01 e in the median, and by about 0.3 e at most, in perchlorates, where our DFT code's match a calculation with all the electrons."}, "notes": ["A Bader charge is not an oxidation state: in a salt it's usually smaller, and in an alloy it also counts how the atoms share the space.", "Our own script averages the atoms' charges, and gives any maximum of the density on a bond between two like atoms of a non-metal or metalloid to those atoms.", "Electrons between the atoms, as in an electride, count as an atom's unless the density has a maximum there."], "values": {"mean_charges_e": {"Sr": 1.25, "Rh": -0.82, "Si": -0.04}, "mean_basin_volumes_Å3": {"Sr": 16.3, "Rh": 20.7, "Si": 16.4}}, "structure": {"cell": {"a": 5.676, "c": 11.938}, "sites": [["Sr", "6c", 0, 0, 0.3721], ["Rh", "9d", 0.5, 0, 0.5], ["Si", "3a", 0, 0, 0]], "relaxed_in": "r²SCAN", "starting_structure": "a calculated one from the Alexandria database"}, "ground_state": {"method": "r²SCAN", "program": "our DFT code", "energy_above_hull_meV_per_atom": 50, "magnetic_order": "none"}, "run_times": {"this_property": ["Our DFT code, r²SCAN single point with Bader charges (6 atoms, 10×10×10 k-mesh): 11 s on 4 vCPUs (AMD EPYC)."]}}